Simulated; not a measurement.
{"formula": "KInAs2O7", "space_group": "P-1", "property": "spin–orbit splittings at the band edges", "method": {"name": "r²SCAN with spin–orbit coupling", "program": "dft", "known_error": "In our tests on 11 semiconductors with no atom heavier than tellurium, r²SCAN's split-off energies were typically 5% under the measured ones (in Carrier and Wei, arXiv:cond-mat/0403409), while its gaps are usually too narrow, and its spin splittings have had only one test against measurement (Sakano et al., arXiv:1205.3005)."}, "notes": ["The bands, and so the gap, were made self-consistent with spin–orbit coupling, with no atom moved.", "The crystal has an inversion, which with time reversal keeps every level twofold, so no band's spins are split.", "Coordinates of k are in the reciprocal axes of the conventional cell.", "The remaining notes are on the crystal's structure and ground state.", "The gap in r²SCAN is typically 20 to 30% too narrow, by our tests."], "values": {"r²SCAN_gap_without_the_coupling_eV": 3.59, "r²SCAN_gap_with_the_coupling_eV": 3.59, "valence_top_at": "near k = (0.42, 0.42, 0.17)", "conduction_bottom_at": "Γ", "valence_spin_splitting_meV": 0, "valence_spin_splitting_coefficient_α_eV_Å": 0, "conduction_spin_splitting_meV": 0, "conduction_spin_splitting_coefficient_α_eV_Å": 0}, "structure": {"cell": {"a": 7.729, "b": 8.57, "c": 10.51, "alpha": 88.49, "beta": 89.78, "gamma": 73.97}, "sites": [["K", "2i", 0.1547, 0.457, 0.1759], ["K", "2i", 0.1819, 0.9399, 0.3234], ["In", "2i", 0.2338, 0.7391, 0.908], ["In", "2i", 0.2349, 0.2301, 0.6008], ["As", "2i", 0.1227, 0.6687, 0.6062], ["As", "2i", 0.1617, 0.1482, 0.927], ["As", "2i", 0.4396, 0.3262, 0.8533], ["As", "2i", 0.4513, 0.7943, 0.6348], ["O", "2i", 0.0116, 0.2913, 0.0057], ["O", "2i", 0.0118, 0.7817, 0.4841], ["O", "2i", 0.0674, 0.7803, 0.7373], ["O", "2i", 0.0941, 0.4844, 0.6229], ["O", "2i", 0.1097, 0.1664, 0.772], ["O", "2i", 0.1922, 0.9651, -0.0051], ["O", "2i", 0.2683, 0.4923, 0.8648], ["O", "2i", 0.3345, 0.2661, 0.4144], ["O", "2i", 0.3323, 0.97, 0.5688], ["O", "2i", 0.3522, 0.6473, 0.5755], ["O", "2i", 0.366, 0.6553, 0.0907], ["O", "2i", 0.3731, 0.1839, 0.9516], ["O", "2i", 0.4543, 0.7734, 0.7939], ["O", "2i", 0.4658, 0.2484, 0.7069]], "relaxed_in": "r²SCAN", "starting_structure": "a calculated one from the Materials Cloud three-dimensional crystals database, as copied in the data set Massive Atomic Diversity"}, "ground_state": {"method": "r²SCAN", "program": "dft", "energy_above_hull_meV_per_atom": 0, "magnetic_order": "none"}, "notes_on_the_results": {"notes": ["Without the coupling, neither edge is a threefold level that lies clear of the other bands, so no split-off energy is given."]}, "run_times": {"this_property": ["r²SCAN+SOC single point with band energies (44 atoms, 18 k-points, with a search for the band edges over many further k-points): 50 s on 16 vCPUs (AMD EPYC)."]}}